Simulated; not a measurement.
{"formula": "LaY2ScSe6", "space_group": "R3", "property": "electric field gradients and quadrupole couplings", "method": {"name": "r²SCAN+rVV10", "program": "dft", "known_error": "In our tests on 74 crystals, 83 quadrupole couplings of various elements lay typically 10% from the measured ones, and within 25% four times in five, though small ones can be far off."}, "notes": ["The gradients are for atoms at rest. Vzz is the tensor's principal value of largest size. A coupling is the size of eQVzz/h, for the isotope's tabulated quadrupole moment Q (Stone, IAEA, INDC(NDS)-0833, 2021). A site's number counts its element's sites in the structure's order.", "The remaining notes are on the crystal's structure and ground state.", "The gap in r²SCAN+rVV10 is typically 20 to 30% too narrow, by our tests."], "structure": {"cell": {"a": 7.167, "c": 19.195}, "sites": [["La", "3a", 0, 0, 0], ["Y", "3a", 0, 0, 0.2009], ["Y", "3a", 0, 0, 0.7089], ["Sc", "3a", 0, 0, 0.5116], ["Se", "9b", 0.0081, 0.3584, 0.7744], ["Se", "9b", 0.055, 0.6898, 0.2715]], "relaxed_in": "r²SCAN+rVV10", "starting_structure": "a calculated one from the Alexandria database"}, "values": {"sites": {"La": {"Vzz_1e21_V_per_m2": 4.06, "asymmetry": 0.0, "isotope": "139La", "quadrupole_coupling_size_MHz": 20.2, "highest_NQR_line_MHz": 4.33}, "Y1": {"Vzz_1e21_V_per_m2": 0.31, "asymmetry": 0.0}, "Y2": {"Vzz_1e21_V_per_m2": 0.72, "asymmetry": 0.0}, "Sc": {"Vzz_1e21_V_per_m2": -0.24, "asymmetry": 0.0, "Vzz_axis": "along c", "isotope": "45Sc", "quadrupole_coupling_size_MHz": 1.28, "highest_NQR_line_MHz": 0.275}, "Se1": {"Vzz_1e21_V_per_m2": -4.91, "asymmetry": 0.59}, "Se2": {"Vzz_1e21_V_per_m2": -5.34, "asymmetry": 0.18}}}, "ground_state": {"method": "r²SCAN+rVV10", "program": "dft", "energy_above_hull_meV_per_atom": 90, "magnetic_order": "none"}, "run_times": {"this_property": ["r²SCAN+rVV10 single point with electric field gradients (10 atoms, 162 k-points): 36 s on 4 vCPUs (AMD EPYC)."]}}